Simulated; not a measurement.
{"reaction": "[Sb(HO₂)₂(OH)₄]⁻ + H₂O₂ ⇌ [Sb(HO₂)₃(OH)₃]⁻ + H₂O", "what": "Exchange of hydroxide, oxide or water for H₂O₂, to give Sb(V) with 3 × peroxide, at a net charge of −1", "ligand": {"name": "peroxide", "as_a_neutral_molecule": "H₂O₂", "SMILES_without_its_movable_protons,_and_with_its_donors_numbered": "[O-:1][O-:2]"}, "about": "An equilibrium in water at 25 °C and infinite dilution, of the sort that decides what wet etches, cleans and polishes dissolve and keep in solution. A complex here has one central atom, and is given in its lowest form found, with whatever number of bound waters that has. Ions and ligands are crossed to fill series, so many of these species would really precipitate, polymerise or react further, or form too slowly to be seen, and none of that is considered.", "series": ["Exchange of hydroxide, oxide or water for H₂O₂, to give M(V) with 3 × peroxide, at a net charge of −1", "Exchange of hydroxide, oxide or water for L, with a charge of 0, to give Sb(V) with 3 × L, at a net charge of −1", "Exchange of hydroxide, oxide or water for H₂O₂, to give Sb(V) with n × peroxide, at a net charge of −1", "Exchange of hydroxide, oxide or water for H₂O₂, to give Sb(V) with 3 × peroxide, at a net charge of q"], "method": {"solvent": "There are two models of the water, both inside a continuum. The fuller one gives each solute 12 explicit outer waters, beyond any that are bound to its centre. The other has no outer waters. The continuum has no hydrogen bonds, and hydrates small or highly charged ions too weakly, so without outer waters a reaction that neutralises charge is often too favourable by many powers of ten.", "structures": "The learned potential OrbMol-v2, with a cheap continuum and corrections from DFT, searched the number of bound waters, the donors, the protons' places, the shape and the conformation. The lowest forms were then relaxed in B3LYP-D4 by PySCF, in C-PCM water with SMD's radii, with def2-SVP on H to F, def2-TZVP on heavier atoms (less the main groups' f functions), and diffuse functions on N, chalcogens and halogens. They were ranked by their free energy in ωB97M-V, the main method, less 8 kJ/mol for each bound water, which is our estimate of its gain from outer waters. The lowest was given outer waters, as were any close second and any likely form with one or two more bound waters, which may last only among outer ones. The lowest of those was then taken, by that method and the potential's vibrations, or by DFT's own where those were in doubt. It's used in every method. The model with no outer waters uses the form from which that cluster was begun, which needn't be its own lowest. Except under its clusters, a species is described below as it is with no outer waters.", "outer_waters": "The learned potential searched about 250 arrangements of the outer waters on that form, and B3LYP-D4 relaxed the whole of the likeliest cluster in which the solute keeps its protons and ligands. Its vibrations are from one-sided differences of DFT's forces, less the potential's estimate of their anharmonic error. A solute X has the chemical potential of X(H₂O)₁₂, less that of (H₂O)₁₂ at a twelfth of the liquid's concentration. One minimum so stands for the liquid's many arrangements. Bound waters may come off as it relaxes, which leaves more than 12 outer ones, and those further ones are subtracted at water's own chemical potential. The solute's conformation isn't searched again among the waters, so it may keep an inner hydrogen bond that they would really open. A free ligand, or an ion with only water's ligands, usually has the mean of two or three independent searches. Any CCSD(T) value with outer waters is ωB97M-V's, plus what CCSD(T) changes in the reaction without them, in which each proton is for this counted as H₃O⁺ less H₂O. There is none if a species has another form among the waters.", "free_energies": "All methods share the terms for nuclear motion: a rigid rotor with B3LYP-D4's unscaled harmonic vibrations, from differences of its forces, with Grimme's free-rotor entropy for modes under about 100 cm⁻¹. Small imaginary wavenumbers, which waters' nearly free turns often give, count as real. The terms include the spin's multiplicity and the symmetry number, which for a complex and its clusters is that of its donors on the nearest ideal polyhedron, halved if it's chiral and its ligand isn't. A linear complex has the whole molecule's, if that is larger. Other forms, conformers and orbital degeneracy aren't counted. Solutes are at 1 mol/L, and water is the pure liquid.", "energies": "Final energies are single points by PySCF, in the def2-TZVPD basis with density fitting, in SMD's continuum of water at 25 °C, with SMD18's radii for Br and I and at least 2 Å for each metal. Elements past Kr have def2's scalar-relativistic core potentials, and there is no other relativity, no spin–orbit coupling and no counterpoise correction. The second continuum is C-PCM, with 1.2 times the van der Waals radii (1.32 Å for H, and at least 2.4 Å for metals) and no surface tensions. The values in a vacuum are on the same structures. There most ions with two or more negative charges don't bind their last electrons, which only the basis holds in. CCSD(T) is a composite estimate of its basis limit in a vacuum, with ωB97M-V's solvation energy added: Hartree–Fock in quadruple zeta, MP2's correlation extrapolated from triple and quadruple zeta (both by PySCF), and Psi4's DLPNO-CCSD(T) less its local MP2 in triple zeta, with its normal cut-offs, but for a tight one on pairs and looser ones on triples. The bases are jun-cc-pV(n+d)Z for H, B to F and Al to Cl, cc-pwCVnZ for the d block, and aug-cc-pwCVnZ less its highest diffuse shell for the heavier p block, with core potentials from Cu on. The d block's outer cores and the heavier p block's d shells are correlated, and other cores are frozen. On 14 small reactions of ours, the local approximation was 0.014 eV (0.6% of their mean size) from canonical CCSD(T) on average, and at most 0.04 eV (3%), and bound every complex a little too weakly.", "water": "With outer waters, a water molecule's chemical potential is the step from (H₂O)₁₂ to (H₂O)₁₃, by the means of about 16 searches of each. Without them, it's that of one molecule in the continuum, at 55.34 mol/L.", "properties": "Charges, spins and Wiberg's bond orders are of ωB97M-V's orbitals in SMD, in intrinsic atomic orbitals that are built on the free atoms' Hartree–Fock orbitals. The frontier levels are that calculation's too, where the lowest empty one is often a diffuse state, and the dipole is about the centre of mass.", "tests": "Of 464 species that were searched again with twice the starts, 13 came out over 14 kJ/mol lower with outer waters, which is 2.5 powers of ten in a constant, and 13 as much higher. The largest fall was 25 kJ/mol. Of 925 searches of outer waters on ions that had several, 1 ended over 25 kJ/mol above their middle one, or the lower of two. Such a stray is left out, but wouldn't be noticed in a complex with a ligand, which nearly always has only one. In 189 reactions with no outer waters, ωB97M-V/def2-QZVPPD was 2.9 kJ/mol from the main method on average (4.2% of their free energies' mean size). In 189 reactions with no outer waters, ωB97M-V by Psi4 was 0.9 kJ/mol from the main method on average (1.3% of their free energies' mean size).", "runs": "The runs below include those on rival forms, whose warnings needn't apply to the forms that are used."}, "results": [{"model": "with 12 outer waters", "equation": "[Sb(HO₂)₂(OH)₄]⁻ + H₂O₂ ⇌ [Sb(HO₂)₃(OH)₃]⁻ + H₂O", "known_error": "We found too few measured constants of this sort to check it. As a rough guide, this is the check of our binding constants. Against 553 binding constants that were measured, or follow from measured constants, ωB97M-V's values with 12 outer waters were 2.5 powers of ten off on average (50% of their mean size), with a mean error of +1.8.", "scatter": "Independent searches of one solute's outer waters scatter by about 6 kJ/mol, which here is a standard deviation of about 1.5 in the value.", "log₁₀ K of exchange": {"ωB97M-V": -1.2, "PBE0-D3(BJ)": -1.7, "r²SCAN-D4": -1.0, "CCSD(T)": -1.0}, "agreement": "The 4 methods agree in sign, and span 0.7, or 58% of ωB97M-V's value. They share the structures and the model of the water, whose errors aren't in that spread."}, {"model": "with no outer waters", "equation": "[Sb(HO₂)₂(OH)₄]⁻ + H₂O₂ ⇌ [Sb(HO₂)₃(OH)₃]⁻ + H₂O", "known_error": "We found too few measured constants of this sort to check it. As a rough guide, this is the check of our binding constants. Against 553 binding constants that were measured, or follow from measured constants, ωB97M-V's values with no outer waters were 9.3 powers of ten off on average (185% of their mean size), with a mean error of +9.3.", "log₁₀ K of exchange": {"ωB97M-V": -1.9, "PBE0-D3(BJ)": -1.9, "r²SCAN-D4": -1.0, "LC-ωPBE-D3(BJ)": -2.4, "CCSD(T)": -1.8}, "agreement": "The 5 methods agree in sign, and span 1.4, or 74% of ωB97M-V's value. They share the structures and the model of the water, whose errors aren't in that spread.", "in_another_continuum": {"ωB97M-V in C-PCM": -1.3}}], "free_energy's_parts_kJ_per_mol": {"ωB97M-V energy in a vacuum": -32.4, "ωB97M-V SMD solvation": 30.4, "B3LYP-D4 nuclear motion, with spin and symmetry": 13.1, "total with no outer waters": 11.1, "ωB97M-V change to the model with outer waters": -4.4, "total with 12 outer waters": 6.7}, "species": [{"species": "[Sb(HO₂)₂(OH)₄]⁻", "spin": "singlet", "coordination_number": 6, "shape": "octahedral", "opposite_each_other": ["O of HO₂ and OH", "O of HO₂ and OH", "OH and OH"], "bonds_to_the_centre": [{"donor": "O of HO₂", "B3LYP-D4_lengths_Å": [2.086, 2.093], "ωB97M-V_bond_orders": [0.49, 0.48]}, {"donor": "OH", "B3LYP-D4_lengths_Å": [1.998, 1.999, 2.01, 2.013], "ωB97M-V_bond_orders": [0.6, 0.59, 0.58, 0.59]}], "ωB97M-V_charges_e": {"Sb": 2.36, "HO₂, on average": -0.58, "OH, on average": -0.55}, "the_ligands'_movable_protons_are_on": {"O": 2}, "most_positive_proton": {"on": "O", "ωB97M-V_charge_e": 0.42, "B3LYP-D4_bond_length_Å": 0.975}, "ωB97M-V_levels_eV": {"highest filled": -9.821, "lowest empty": 0.407}, "ωB97M-V_dipole_D": 7.15, "ωB97M-V_SMD_solvation_energy_kJ_per_mol": -306.4, "CCSD_T1_diagnostic": 0.0155, "B3LYP-D4_zero_point_energy_kJ_per_mol": 228.0, "symmetry_number": 2, "searched": {"relaxations by the learned potential": 176, "constitutions ranked by DFT": 17, "forms that DFT began to relax": 10}, "its_clusters_with_outer_waters": [{"hydrogen_bonds_given_to_the_outer_waters": 3, "hydrogen_bonds_taken_from_them": 8, "ωB97M-V_charge_on_them_e": -0.29, "B3LYP-D4_bonds_to_the_centre_Å": {"O of HO₂": [2.068, 2.097], "OH": [1.988, 1.997, 2.013, 2.031]}, "ωB97M-V_chemical_potential_less_that_with_no_outer_waters_kJ_per_mol": -3.1}]}, {"species": "H₂O₂", "spin": "singlet", "the_ligands'_movable_protons_are_on": {"O": 2}, "most_positive_proton": {"on": "O", "ωB97M-V_charge_e": 0.427, "B3LYP-D4_bond_length_Å": 0.975}, "ωB97M-V_most_negative_donor's_charge_e": -0.43, "ωB97M-V_levels_eV": {"highest filled": -11.226, "lowest empty": 1.436}, "ωB97M-V_dipole_D": 2.77, "ωB97M-V_SMD_solvation_energy_kJ_per_mol": -37.8, "CCSD_T1_diagnostic": 0.012, "B3LYP-D4_zero_point_energy_kJ_per_mol": 68.7, "symmetry_number": 2, "searched": {"relaxations by the learned potential": 88, "constitutions ranked by DFT": 1, "forms that DFT began to relax": 1}, "its_clusters_with_outer_waters": [{"hydrogen_bonds_given_to_the_outer_waters": 2, "hydrogen_bonds_taken_from_them": 3, "ωB97M-V_charge_on_them_e": 0.06, "ωB97M-V_chemical_potential_less_that_with_no_outer_waters_kJ_per_mol": 17.4}, {"hydrogen_bonds_given_to_the_outer_waters": 2, "hydrogen_bonds_taken_from_them": 3, "ωB97M-V_charge_on_them_e": 0.05, "ωB97M-V_chemical_potential_less_that_with_no_outer_waters_kJ_per_mol": 14.0}, {"hydrogen_bonds_given_to_the_outer_waters": 2, "hydrogen_bonds_taken_from_them": 3, "ωB97M-V_charge_on_them_e": 0.04, "ωB97M-V_chemical_potential_less_that_with_no_outer_waters_kJ_per_mol": 11.1}]}, {"species": "[Sb(HO₂)₃(OH)₃]⁻", "spin": "singlet", "coordination_number": 6, "shape": "octahedral", "opposite_each_other": ["O of HO₂ and O of HO₂", "O of HO₂ and OH", "OH and OH"], "bonds_to_the_centre": [{"donor": "O of HO₂", "B3LYP-D4_lengths_Å": [2.058, 2.058, 2.078], "ωB97M-V_bond_orders": [0.52, 0.53, 0.51]}, {"donor": "OH", "B3LYP-D4_lengths_Å": [1.994, 1.997, 2.04], "ωB97M-V_bond_orders": [0.61, 0.62, 0.54]}], "ωB97M-V_charges_e": {"Sb": 2.34, "HO₂, on average": -0.6, "OH, on average": -0.51}, "the_ligands'_movable_protons_are_on": {"O": 3}, "most_positive_proton": {"on": "O", "ωB97M-V_charge_e": 0.405, "B3LYP-D4_bond_length_Å": 0.971}, "ωB97M-V_levels_eV": {"highest filled": -9.716, "lowest empty": 0.276}, "ωB97M-V_dipole_D": 5.65, "ωB97M-V_SMD_solvation_energy_kJ_per_mol": -283.0, "CCSD_T1_diagnostic": 0.0159, "B3LYP-D4_zero_point_energy_kJ_per_mol": 238.5, "symmetry_number": 2, "searched": {"relaxations by the learned potential": 220, "constitutions ranked by DFT": 19, "forms that DFT began to relax": 10}, "B3LYP-D4_harmonic_wavenumbers_cm⁻¹": "38 73 89 94 131 146 160 169 183 192 220 227 234 255 272 294 313 345 475 484 492 503 516 524 557 560 566 898 933 936 944 949 966 1395 1422 1425 3482 3544 3564 3759 3766 3774", "B3LYP-D4_atoms_Å": "Sb 0.000 0.000 0.000; O -1.793 0.603 -2.224; O -1.002 -0.510 -1.747; O 2.759 0.210 -0.952; O 1.727 -0.795 -0.786; O -2.913 0.294 0.310; O -1.688 0.891 0.771; O 0.486 1.679 -1.052; O 0.865 0.598 1.694; O -0.374 -1.825 0.720; H -1.140 1.339 -2.237; H 2.246 0.993 -1.263; H -2.941 0.568 -0.634; H 1.799 0.814 1.533; H 0.456 2.472 -0.492; H -1.173 -2.196 0.311", "its_clusters_with_outer_waters": [{"hydrogen_bonds_given_to_the_outer_waters": 5, "hydrogen_bonds_taken_from_them": 9, "ωB97M-V_charge_on_them_e": -0.17, "B3LYP-D4_bonds_to_the_centre_Å": {"O of HO₂": [2.058, 2.072, 2.097], "OH": [1.993, 1.996, 2.009]}, "ωB97M-V_chemical_potential_less_that_with_no_outer_waters_kJ_per_mol": -2.4}], "the_first_cluster's_B3LYP-D4_atoms_Å": "Sb 0.000 0.000 0.000; O -1.835 0.567 -2.329; O -0.715 -0.255 -1.955; O 2.687 -0.562 -1.145; O 1.495 -1.230 -0.699; O -2.917 0.560 0.114; O -1.660 1.136 0.495; O 0.862 1.712 -0.603; O 0.786 0.162 1.825; O -0.885 -1.686 0.600; H -1.403 1.446 -2.571; H 2.423 -0.240 -2.053; H -2.861 0.605 -0.872; H 1.731 0.434 1.737; H 0.937 2.346 0.157; H -1.539 -2.070 -0.051; O -4.904 -3.032 0.676; H -5.745 -2.910 0.211; H -4.789 -2.210 1.221; O 0.986 3.511 1.481; H 0.093 3.427 1.891; H 1.030 4.422 1.157; O -3.321 -1.543 -3.326; H -2.880 -0.692 -3.119; H -4.263 -1.327 -3.395; O -2.679 -2.916 -0.970; H -3.502 -2.963 -0.427; H -2.937 -2.441 -1.793; O 1.542 0.115 -3.486; H 0.660 0.025 -3.051; H 1.614 1.058 -3.701; O -1.986 -1.597 3.159; H -1.580 -0.794 3.561; H -1.574 -1.647 2.265; O -4.378 -0.782 2.131; H -4.001 -0.227 1.419; H -3.566 -1.093 2.609; O -1.525 2.930 2.510; H -1.719 2.304 1.769; H -2.241 3.583 2.500; O 3.438 0.758 1.199; H 3.493 1.717 1.075; H 3.269 0.400 0.298; O -0.413 2.738 -2.709; H -0.870 3.552 -2.450; H 0.114 2.462 -1.908; O 0.705 -3.662 1.654; H 0.149 -2.944 1.266; H 0.283 -3.860 2.502; O -0.646 0.698 4.048; H -0.046 0.521 3.280; H -1.109 1.512 3.767"}], "run_times": ["a search by a learned potential (OrbMol-v2, with a cheap continuum), with single points and forces by B3LYP-D4 in C-PCM water in PySCF (18 atoms): 303 s on 8 vCPUs (AMD EPYC).", "relaxation of the likeliest forms by B3LYP-D4 in C-PCM water, in PySCF, 2 runs (16 to 18 atoms): 697 to 716 s each on 8 vCPUs (AMD EPYC).", "a search by a learned potential (OrbMol-v2, with a cheap continuum), with single points by B3LYP-D4 in C-PCM water in PySCF, 2 runs (3 to 4 atoms): 18 to 24 s each on 8 vCPUs (AMD EPYC, Intel Xeon).", "relaxation of the likeliest forms by B3LYP-D4 in C-PCM water, in PySCF, 2 runs (3 to 4 atoms): 17 to 22 s each on 4 vCPUs (AMD EPYC).", "vibrations by B3LYP-D4 in C-PCM water, in PySCF, 2 runs (3 to 4 atoms): 5 to 9 s each on 4 vCPUs (AMD EPYC).", "def2-TZVPD single points in PySCF, in four functionals in SMD water, and in ωB97M-V also in C-PCM and a vacuum, 10 runs (3 to 16 atoms): 11 to 439 s each on 4 vCPUs (AMD EPYC).", "vibrations by B3LYP-D4 in C-PCM water, in PySCF, 2 runs (15 to 16 atoms): 225 to 325 s each on 16 vCPUs (AMD EPYC, Intel Xeon).", "a search of outer waters by a learned potential (OrbMol-v2, with a cheap continuum), 5 runs (40 to 52 atoms): 629 to 900 s each on 32 vCPUs (AMD EPYC).", "relaxation with outer waters by B3LYP-D4 in C-PCM water, in PySCF, 5 runs (40 to 52 atoms): 251 to 782 s each on 16 vCPUs (AMD EPYC).", "vibrations with outer waters by B3LYP-D4 in C-PCM water, in PySCF, 7 runs (40 to 52 atoms): 796 to 2,996 s each on 32 vCPUs (AMD EPYC, Intel Xeon).", "def2-TZVPD single points in PySCF, in three functionals in SMD water (51 atoms): 1,244 s on 16 vCPUs (AMD EPYC).", "def2-TZVPD single points in PySCF, in three functionals in SMD water, 3 runs (40 atoms): 822 to 1,223 s each on 8 vCPUs (AMD EPYC).", "a search by a learned potential (OrbMol-v2, with a cheap continuum), with single points and forces by B3LYP-D4 in C-PCM water in PySCF (19 atoms): 270 s on 16 vCPUs (Intel Xeon).", "def2-TZVPD single points in PySCF, in three functionals in SMD water (52 atoms): 642 s on 32 vCPUs (AMD EPYC)."]}